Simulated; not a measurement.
{"formula": "C20H32Cl2CuN4O12", "space_group": "P-1", "property": "relaxed structure and formation energy", "method": {"name": "r²SCAN+rVV10", "program": "dft", "known_error": "On molecular and organic crystals with hydrogen in our tests, none with a Hubbard U, it put 14 formation energies 0.1 eV per atom below their measured enthalpies, and made volumes 5% too small, on average. Its competing phases and elements may have used any of our builds. Put on one zero, their energies agreed within 0.13 meV per atom in nine of ten, but about one magnetic run in fifty ended in another state."}, "notes": ["The hull is built from a list of measured and predicted phases of these elements, in the same method. Most of those were relaxed by a learned potential and then loosely by DFT, which in a few left the potential's cell as it was.", "In our tests the cohesive energies of 22 transition metals missed by 0.4 eV per atom on average, and a compound carries its elements' errors in proportion.", "The formation energy leaves out zero-point energy, which matters with so much hydrogen.", "The cohesive energy is relative to free atoms, and not to free molecules.", "An organic compound can lie far above the hull and still keep, since its bonds change only over high barriers.", "The groups are judged by their atoms' distances, and leave out bonds to metals.", "A label such as N1 counts that element's sites, in the structure's order.", "The formation energy is relative to N₂ molecules, H₂ molecules, fcc Cu, graphite, O₂ molecules and Cl₂ molecules.", "Our list of phases has no other structure of this formula, so none was compared.", "r²SCAN binds monovalent Cu in oxides too weakly against divalent Cu and the metal, by about 0.1 eV for each Cu atom in our test against measurement. So it makes Cu₂O unstable against CuO and Cu, though the real one is stable.", "Without a U, the gap in r²SCAN+rVV10 of a compound with moments on an open d shell can be several times too narrow.", "r²SCAN+rVV10 can choose the wrong magnetic order, or give one to a crystal that really has none."], "caution": "Some of these results are doubtful; see the notes after them.", "values": {"formation_energy_eV_per_atom": -0.413, "energy_above_hull_meV_per_atom": 261, "cohesive_energy_eV_per_atom": 4.48, "band_gap_eV": 1.51, "gap_is_direct": true, "least_direct_gap_eV": 1.51, "density_g_per_cm3": 1.69, "volume_Å3_per_atom": 9.05, "magnetic_order": "ferromagnetic", "kind_of_order_is_decided_in_this_method": false, "net_moment_μB_per_formula_unit": 1.0, "covalent_groups_of_non_metals_per_formula_unit": {"C10H8N2O2": 2, "H2O": 8}, "dimensions_of_bonding": 0, "is_polar": false, "nearest_neighbours_Å": {"H–O": 0.97, "H–C": 1.08, "N–O": 1.3, "C–C": 1.37, "Cu–O": 1.96, "H–Cl": 2.09}, "neighbours": {"N1 and N2": "1 O at 1.30 to 1.31 Å and 2 C at 1.35 to 1.36 Å", "H1, H5, H7, H10, H11, H12, H14 and H15": "1 C at 1.08 Å", "H2, H4 and H16": "1 O at 0.97 to 0.98 Å, facing 1 Cl at 2.09 to 2.22 Å (O–H···Cl 170 to 174°)", "H3, H9 and H13": "1 O at 0.99 to 1.00 Å, facing 1 O at 1.60 to 1.72 Å (O–H···O 165 to 173°)", "H6": "1 O at 0.98 Å, facing 1 O at 1.75 Å (O–H···O 174°)", "H8": "1 O at 0.97 Å, facing 1 Cl at 2.37 Å (O–H···Cl 141°)", "Cu": "6 O (2 at 1.96, 2 at 1.98 and 2 at 2.37 Å) [CuO₆ octahedron, uneven bonds, angles 87 to 93°]", "C1, C5, C8 and C10": "1 H at 1.08 Å, 1 N at 1.35 to 1.36 Å and 1 C at 1.37 to 1.38 Å (N–C–C 121°)", "C2, C4, C7 and C9": "1 H at 1.08 Å and 2 C at 1.37 to 1.40 Å (C–C–C 121°)", "C3 and C6": "3 C at 1.40 to 1.46 Å", "O1": "2 H at 0.97 and 0.98 Å (105° apart) and 1 Cu at 2.37 Å", "O2 and O4": "2 H at 0.98 to 1.00 Å (106 to 109° apart) and 1 Cu at 1.96 to 1.98 Å", "O3 and O6": "1 N at 1.30 to 1.31 Å", "O5": "2 H at 0.97 and 0.98 Å (104° apart)", "Cl": "1 H at 2.09 Å"}, "lowest_mixture_of_other_formulas": [{"formula": "H2O", "space_group": "R-3", "share_of_atoms": 0.296, "formation_energy_eV_per_atom": -1.067, "structure_is_from": "the Materials Project"}, {"formula": "(NH4)4(CO3)(HCO3)2·H2O", "space_group": "Fmm2", "share_of_atoms": 0.261, "formation_energy_eV_per_atom": -0.915, "structure_is_from": "the Materials Project"}, {"formula": "C", "share_of_atoms": 0.261}, {"formula": "NH4Cl", "space_group": "P-43m", "share_of_atoms": 0.169, "formation_energy_eV_per_atom": -0.706, "structure_is_from": "the Materials Project"}, {"formula": "Cu", "share_of_atoms": 0.014}], "energy_above_that_mixture_meV_per_atom": 261}, "structure": {"cell": {"a": 6.408, "b": 10.19, "c": 10.279, "alpha": 85.59, "beta": 73.76, "gamma": 89.69}, "sites": [["N", "2i", 0.1908, 0.7015, 0.5915], ["N", "2i", 0.3619, 0.0842, 0.3174], ["H", "2i", 0.1029, 0.6023, 0.7832], ["H", "2i", 0.1103, 0.7873, 0.1578], ["H", "2i", 0.1298, 0.8374, 0.7955], ["H", "2i", 0.1525, 0.7709, 0.9378], ["H", "2i", 0.1624, 0.3838, 0.6975], ["H", "2i", 0.181, 0.912, 0.2132], ["H", "2i", 0.2128, 0.2068, 0.619], ["H", "2i", 0.2278, 0.4045, 0.9475], ["H", "2i", 0.2874, 0.1788, 0.94], ["H", "2i", 0.2754, -0.0036, 0.5132], ["H", "2i", 0.286, 0.7882, 0.3956], ["H", "2i", 0.3481, 0.5758, 0.291], ["H", "2i", 0.3932, 0.0487, 0.8785], ["H", "2i", 0.3783, 0.4018, 0.2126], ["H", "2i", 0.4327, 0.1803, 0.1266], ["H", "2i", 0.4654, 0.363, 0.9274], ["Cu", "1a", 0, 0, 0], ["C", "2i", 0.158, 0.5896, 0.6755], ["C", "2i", 0.192, 0.4682, 0.6239], ["C", "2i", 0.2603, 0.4562, 0.4835], ["C", "2i", 0.2654, 0.2099, 0.5092], ["C", "2i", 0.2599, 0.694, 0.4549], ["C", "2i", 0.2945, 0.3281, 0.4262], ["C", "2i", 0.294, 0.5743, 0.4006], ["C", "2i", 0.2986, 0.0905, 0.4538], ["C", "2i", 0.3554, 0.3168, 0.2854], ["C", "2i", 0.3872, 0.1956, 0.2336], ["O", "2i", 0.0583, 0.8725, 0.1894], ["O", "2i", 0.133, 0.8547, 0.8894], ["O", "2i", 0.1559, 0.8168, 0.639], ["O", "2i", 0.2888, 0.0819, 0.9591], ["O", "2i", 0.3318, 0.3398, 0.9055], ["O", "2i", 0.3989, 0.9692, 0.2667], ["Cl", "2i", 0.2101, 0.6046, 0.0534]], "relaxed_in": "r²SCAN+rVV10", "before_relaxation": {"source": "a measured one from the Crystallography Open Database", "space_group": "P-1", "cell": {"a": 6.732, "b": 10.254, "c": 10.423, "alpha": 85.09, "beta": 72.81, "gamma": 89.23}, "sites": [["N", "2i", 0.194, 0.7033, 0.5934], ["N", "2i", 0.3578, 0.0906, 0.3232], ["H", "2i", 0.111, 0.6, 0.768], ["H", "2i", 0.126, 0.802, 0.151], ["H", "2i", 0.126, 0.839, 0.8056], ["H", "2i", 0.136, 0.775, 0.938], ["H", "2i", 0.163, 0.398, 0.689], ["H", "2i", 0.186, 0.919, 0.206], ["H", "2i", 0.217, 0.213, 0.612], ["H", "2i", 0.233, 0.393, 0.947], ["H", "2i", 0.277, 0.1669, 0.939], ["H", "2i", 0.282, 0.018, 0.506], ["H", "2i", 0.284, 0.775, 0.406], ["H", "2i", 0.333, 0.581, 0.312], ["H", "2i", 0.373, 0.049, 0.867], ["H", "2i", 0.376, 0.395, 0.227], ["H", "2i", 0.421, 0.19, 0.151], ["H", "2i", 0.451, 0.353, 0.944], ["Cu", "1a", 0, 0, 0], ["C", "2i", 0.1579, 0.5927, 0.6768], ["C", "2i", 0.1884, 0.4719, 0.6256], ["C", "2i", 0.2577, 0.4608, 0.4872], ["C", "2i", 0.2606, 0.2152, 0.5123], ["C", "2i", 0.2621, 0.6968, 0.4586], ["C", "2i", 0.2908, 0.332, 0.4299], ["C", "2i", 0.293, 0.578, 0.4047], ["C", "2i", 0.2938, 0.0963, 0.458], ["C", "2i", 0.3539, 0.3214, 0.291], ["C", "2i", 0.3856, 0.2009, 0.2402], ["O", "2i", 0.076, 0.8802, 0.1849], ["O", "2i", 0.1036, 0.8497, 0.8949], ["O", "2i", 0.1638, 0.8194, 0.6411], ["O", "2i", 0.2803, 0.0795, 0.9425], ["O", "2i", 0.3388, 0.3409, 0.9105], ["O", "2i", 0.3932, 0.9752, 0.2725], ["Cl", "2i", 0.2133, 0.6086, 0.055]]}}, "measured": ["Measured at an unlisted temperature: a = 6.732 Å, b = 10.254 Å, c = 10.423 Å, α = 85.09°, β = 72.81° and γ = 89.23° (Inorganic Chemistry, 2001; COD 4320568). The relaxed volume is 6.2% smaller. In the measured cell, the relaxed fractional coordinates put every atom but H within 0.21 Å of its measured place, and every H within 0.27 Å. A measured place of H is often rough, above all where it was found with X-rays, which hardly see H and put it too near the atom that it is bonded to."], "notes_on_the_results": {"notes": ["DFT reaches this structure both by itself and after a learned potential has taken the relaxation's first steps. No distortion of lower symmetry was looked for, except any that an order of spins or orbitals brings, so the crystal may be unstable against one.", "The lowest orders that were compared lie within 1 meV per magnetic atom of each other, so in this method the crystal would order only below about 10 K, if at all, unless other pairs of spins couple more strongly.", "Its volume ends 6% smaller than in the measured structure from which it began. The calculation leaves out thermal and zero-point expansion.", "The strongest bonds, judged by their lengths, form separate C₁₀H₈O₂N₂, CuO₆H₁₂ and H₂O groups and single Cl atoms, and the shortest contact between those is H–O at 1.60 Å. Between atoms other than H it is O–O at 2.60 Å.", "The magnetic order is undecided, since the lowest states are too close to rank with confidence.", "The band gap is direct, at the zone-boundary point k = (0, 0.5, 0). Both edges of the gap belong to the minority spin. The conduction bands are as low at the zone-boundary point k = (0, 0.5, 0.5), to within 0.01 eV. Here k is in the reciprocal axes of the conventional cell."]}, "run_times": {"relaxation_and_ground_state": ["The learned potential PET-MAD, first guess at the structure, which DFT may not use (71 atoms): 43 s on 4 vCPUs (Intel Xeon).", "r²SCAN+rVV10 single point, 15 runs: from 5 s (71 atoms, 16 k-points, light settings) to 40 s (142 atoms, 8 k-points, spin-polarised, light settings) on 16 vCPUs, summing to 4.9 min.", "r²SCAN+rVV10 relaxation, 6 runs (spin-polarised): from 19 s (71 atoms, 12 k-points, 7 steps) to 84 s (142 atoms, 40 k-points, 2 steps) on 16 vCPUs, summing to 5.1 min.", "r²SCAN+rVV10 single point with band energies, 2 runs (71 atoms, 80 k-points, spin-polarised): 55 s (bands at 94 k-points) and 2.6 min (bands at 67 k-points) on 16 vCPUs.", "Together these used 3.7 vCPU-hours."]}}